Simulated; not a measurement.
{"formula": "BaPtCuZn", "space_group": "R3m", "property": "electric field gradients and quadrupole couplings", "method": {"name": "r²SCAN", "program": "dft", "known_error": "These runs use's own PAW data, which differ from the ground state's."}, "notes": ["The gradients are for atoms at rest. Vzz is the tensor's principal value of largest size. A coupling is the size of eQVzz/h, for the isotope's tabulated quadrupole moment Q (Stone, IAEA, INDC(NDS)-0833, 2021).", "Spin–orbit coupling is left out, which can move the gradients at and beside Pt. In our tests it moved some heavy elements' by next to nothing, and Bi's in Bi₂Se₃ by over half.", "We haven't compared a gradient at Pt with measurement, so the known error doesn't cover it."], "caution": "Some of these results are doubtful; see the notes after them.", "values": {"sites": {"Ba": {"Vzz_1e21_V_per_m2": -15.2, "asymmetry": 0.0, "isotope": "137Ba", "quadrupole_coupling_size_MHz": 86.5, "highest_NQR_line_MHz": 43.3}, "Pt": {"Vzz_1e21_V_per_m2": 27.4, "asymmetry": 0.0, "Vzz_axis": "along c"}, "Cu": {"Vzz_1e21_V_per_m2": 6.36, "asymmetry": 0.0, "isotope": "63Cu", "quadrupole_coupling_size_MHz": 33.8, "highest_NQR_line_MHz": 16.9}, "Zn": {"Vzz_1e21_V_per_m2": 9.97, "asymmetry": 0.0, "isotope": "67Zn", "quadrupole_coupling_size_MHz": 29.4, "highest_NQR_line_MHz": 8.82}}}, "structure": {"cell": {"a": 4.388, "c": 16.592}, "sites": [["Ba", "3a", 0, 0, 0], ["Pt", "3a", 0, 0, 0.1925], ["Cu", "3a", 0, 0, 0.8152], ["Zn", "3a", 0, 0, 0.5066]], "relaxed_in": "r²SCAN", "starting_structure": "a calculated one from the Alexandria database"}, "ground_state": {"method": "r²SCAN", "program": "dft", "energy_above_hull_meV_per_atom": 33, "magnetic_order": "none"}, "notes_on_the_results": {"notes": ["By Löwdin's projections in the DFT code, Pt's d orbitals hold 9.29 electrons, and dxy + dx²−y² − (dxz + dyz)/2 − dz² is −0.05, with z along the axis of Vzz. These counts move charge from anions to cations, so they compare only between sites with like neighbours, and to about 0.03 electron. A positive imbalance makes Vzz more positive, but uneven p orbitals, which aren't counted, often outweigh it.", "The gradient at Pt is what is left of large parts that cancel.", "At Ba, Cu and Zn, a coarser mesh of k-points may change the gradient by up to a quarter, or by 0.04 × 10²¹ V/m² where it is small."]}, "run_times": {"this_property": ["r²SCAN single point with electric field gradients (4 atoms, 12,800 k-points): 2.7 min on 4 vCPUs (Intel Xeon).", "r²SCAN single point with electric field gradients on a coarser k-mesh as a check (4 atoms, 5,324 k-points): 85 s on 4 vCPUs (Intel Xeon).", "r²SCAN single point (4 atoms, 2,560 k-points): 54 s on 4 vCPUs (AMD EPYC).", "Together these used 20 vCPU-minutes."]}}